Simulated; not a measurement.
{"formula": "Cs2MgCrS4", "space_group": "Fddd", "property": "orbital make-up of the electronic states", "method": {"name": "r²SCAN+rVV10, with Löwdin's projections of the states", "program": "our DFT code", "known_error": "In our tests on 61 crystals, our DFT code and VASP agreed within 0.05 eV on a centre and 1 point on a share nine times in ten, but another choice of orbitals often changes a share by 10 to 60% of itself, and typically moves a centre by 0.1 eV, or by 0.3 for an early metal's d and 0.7 for a metal's p."}, "notes": ["Our DFT code projects the states on free atoms' orbitals, made orthogonal by Löwdin's method, and our own script averages over energy, so counts and shares are approximate.", "A shell's centre is the mean energy of the middle 80% of its filled states, over all its element's atoms, and its marks are the means around their 10% and 90% points. Its count includes its share of the bonds, so a formally empty shell has one too.", "Energies are from the valence-band top, and states are counted down to −17 eV. A shell may have gaps between its marks, so its centre is a mean and needn't be a level. Weight in a distant band can pull a mark far out, and the centre too.", "The shares of the highest filled and the lowest empty state are means over any states that are degenerate with them. Those within 0.3 eV can differ, since a flatter band nearby can outweigh that state.", "The rest of the states lies in shells that aren't named, such as most elements' outer s, or in no orbital, as between the atoms. Most metals' empty p shells aren't projected on, so their neighbours' counts and shares take in part of that weight.", "The empty d shell of Cs isn't projected on, so the other atoms' shares take in part of that weight.", "These states are calculated without spin–orbit coupling, which would split Cs 5p.", "The remaining notes are on the crystal's structure and ground state.", "Without a U, the gap in r²SCAN+rVV10 of a compound with moments on an open d shell can be several times too narrow.", "r²SCAN+rVV10 can choose the wrong magnetic order, or give one to a crystal that really has none."], "structure": {"origin_choice": 2, "cell": {"a": 5.885, "b": 13.647, "c": 24.489}, "sites": [["Cs", "16g", 0.125, 0.125, 0.3008], ["Mg", "8a", 0.125, 0.125, 0.125], ["Cr", "8b", 0.125, 0.125, 0.625], ["S", "32h", 0.0959, 0.2824, 0.8246]], "relaxed_in": "r²SCAN+rVV10", "starting_structure": "a calculated one from the Alexandria database"}, "values": {"filled_shells": {"Cs 5p": {"electrons_per_atom": 6.0, "centre_eV": -8.25, "lower_mark_eV": -8.5, "upper_mark_eV": -8.1}, "Cr 3d": {"electrons_per_atom": 4.8, "centre_eV": -2.56, "lower_mark_eV": null, "upper_mark_eV": -0.3}, "S 3p": {"electrons_per_atom": 5.0, "centre_eV": -2.28, "lower_mark_eV": -3.6, "upper_mark_eV": -0.9}}, "shares_within_0.3_eV_of_the_valence_band_top_percent": {"S 3p": 56, "Cr 3d": 39, "the rest": 5}, "shares_within_0.3_eV_of_the_conduction_band_bottom_percent": {"Cr 3d": 51, "S 3p": 38, "the rest": 12}, "shares_of_the_highest_filled_state_percent": {"S 3p": 58, "Cr 3d": 37, "the rest": 5}, "shares_of_the_lowest_empty_state_percent": {"Cr 3d": 53, "S 3p": 32, "the rest": 15}}, "ground_state": {"method": "r²SCAN+rVV10", "program": "our DFT code", "energy_above_hull_meV_per_atom": 73, "magnetic_order": "antiferromagnetic"}, "notes_on_the_results": {"notes": ["Part of Cr 3d lies far down, among the s bands, which pull its lower mark down to −5.4 eV, so that isn't given as a value.", "The highest energy at which Cs 5p holds most of the states is −8.04 eV, and the next band begins 3.75 eV above that."]}, "run_times": {"this_property": ["Our DFT code, r²SCAN+rVV10 single point with density of states (32 atoms, 36 k-points, 240-point k-mesh for the density of states, spin-polarised): 5.2 min on 16 vCPUs (Intel Xeon)."]}}